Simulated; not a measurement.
{"formula": "NiCr2O4", "space_group": "Fd-3m", "property": "relaxed structure and ground state", "method": {"name": "B3LYP", "program": "dft", "in_general": "The crystal is relaxed with density functional theory in a plane-wave PAW code, using B3LYP, a hybrid functional that was fitted to molecules, with a fifth of exact exchange, with spin. DFT starts from a learned potential's guess (PET-MAD or PET-OMat) where that lies near the starting structure, and from the starting structure too where the guess goes far. A few collinear magnetic orders are tried wherever a moment survives, and the relaxation keeps the starting symmetry unless such an order lowers it. All this is at 0 K, for perfectly ordered crystals, without zero-point energy, spin–orbit coupling, a Hubbard U or long-range dispersion forces. Here r²SCAN relaxes each crystal first and searches its magnetic orders. B3LYP then relaxes it again on a coarser k-mesh, and its energy is corrected to the usual mesh by the change that r²SCAN shows between the two. In HSE06, where we tested it, that leaves an error of about 2 meV per atom in an insulator, and up to 20 in a metal. Where both functionals give a crystal no moments and a gap of over 0.15 eV, and r²SCAN shows that the coarser mesh displaces its structure, that is corrected in the same way.", "caveats": ["Elemental Ni's magnetic order and energy are in doubt, since its d orbitals have several states. In our tests in HSE06, a ferromagnet of lower symmetry lay 0.05 eV per atom below the cubic one that was compared."]}, "notes": ["Elemental Ni's magnetic order and energy are in doubt, since its d orbitals have several states. In our tests in HSE06, a ferromagnet of lower symmetry lay 0.05 eV per atom below the cubic one that was compared."], "structure": {"origin_choice": 2, "cell": {"a": 8.386}, "sites": [["Ni", "8a", 0.125, 0.125, 0.125], ["Cr", "16d", 0.5, 0.5, 0.5], ["O", "32e", 0.2617, 0.2617, 0.2617]], "relaxed_in": "B3LYP", "starting_structure": "a measured one from the Crystallography Open Database", "before_relaxation": {"space_group": "Fd-3m", "origin_choice": 2, "cell": {"a": 8.309}, "sites": [["Ni", "8a", 0.125, 0.125, 0.125], ["Cr", "16d", 0.5, 0.5, 0.5], ["O", "32e", 0.2615, 0.2615, 0.2615]]}}, "values": {"volume_Å3_per_atom": 10.53, "density_g_per_cm3": 5.11, "formation_energy_eV_per_atom": -2.195, "band_gap_eV": 3.41, "least_direct_gap_eV": 3.47, "magnetic_order": "antiferromagnetic", "net_spin_moment_μB_per_formula_unit": 0.0, "largest_atomic_spin_moment_μB": 2.44}, "measured": ["Measured at 302 K: a = 8.309 Å (Ueno et al., Acta Crystallographica C, 1999; COD 2009226). The relaxed volume is 2.8% larger. In the measured cell, the relaxed fractional coordinates put every atom within 0.01 Å of its measured place."], "notes_on_the_results": {"notes": ["Relaxed NiCr₂O₄: space group Fd-3m, 14 atoms in the primitive cell, 10.53 Å³ per atom, 5.11 g/cm³", "Neighbours: Ni has 4 O at 1.99 Å [NiO₄ tetrahedron]. Cr has 6 O at 2.00 Å [CrO₆ octahedron, angles 84 to 96°]. O has 1 Ni at 1.99 Å and 3 Cr at 2.00 Å. The shortest Cr–Cr distance is 2.96 Å, Ni–Cr 3.48 Å and Ni–Ni 3.63 Å.", "Formation energy: −2.195 eV per atom, from ferromagnetic fcc Ni (space group Fm-3m), antiferromagnetic bcc Cr (space group Im-3m) and O₂ molecules.", "Magnetism: undecided, since the states that were compared may fill their orbitals differently. The results here are for the one that ends lowest, which is antiferromagnetic, with no net moment. That doubt is from r²SCAN's search. Spins are opposed in 7/12 of the Cr–Cr pairs at 2.96 Å and in 5/8 of the Cr–Ni pairs at 3.48 Å. The moments within atomic spheres, whose radii are about 0.4 of each atom's shortest bond and so grow with it, are Ni ±1.65, Cr ±2.44, O ±0.04 μB. r²SCAN searched the magnetic orders from 20 collinear starts, and its best with opposed spins was then relaxed in B3LYP, as were parallel spins. In B3LYP it lies 51 meV per Ni or Cr atom below them.", "This order strains the crystal by up to 2.5% and shifts atoms by up to 0.06 Å, which is averaged out in the structure above. Before that averaging, Ni has 4 O (2 at 1.98, 1 at 1.99 and 1 at 2.01 Å); half of Cr has 6 O (4 at 1.99, 1 at 2.00 and 1 at 2.01 Å) and half has 6 O (1 at 1.99, 3 at 2.01 and 2 at 2.02 Å).", "r²SCAN had relaxed the crystal to 10.16 Å³ per atom.", "Band gap (B3LYP): 3.41 eV, indirect. The least direct gap is 3.47 eV. That is in the zone of the magnetic cell, which is twice as large as the crystal's primitive cell and folds its bands. On this structure r²SCAN's gap is 1.18 eV, and its least direct gap is 1.23 eV."]}, "run_times": {"this_calculation": ["r²SCAN single point, 10 runs (14 atoms, spin-polarised): from 12 s (5×5×5 k-mesh, light settings) to 47 s (9×9×9 k-mesh) on 4 vCPUs (Intel Xeon), summing to 3.6 min.", "r²SCAN relaxation, 3 runs (spin-polarised): from 45 s (14 atoms, 7×7×7 k-mesh, 5 steps) to 89 s (28 atoms, 36 k-points, 7 steps) on 16 vCPUs, summing to 3.3 min.", "r²SCAN relaxation (14 atoms, 4×4×4 k-mesh, spin-polarised, 6 steps): 76 s on 4 vCPUs (Intel Xeon).", "r²SCAN single point, 11 runs (14 atoms): from 7 s (5×5×5 k-mesh, light settings) to 41 s (320 k-points, spin-polarised) on 4 vCPUs (Intel Xeon), summing to 4.7 min.", "r²SCAN single point, 15 runs (spin-polarised): from 8 s (28 atoms, 32 k-points) to 1.9 min (28 atoms, 256 k-points) on 16 vCPUs, summing to 7.2 min.", "r²SCAN relaxation, 6 runs (spin-polarised): from 12 s (14 atoms, 5×5×5 k-mesh, 8 steps) to 2.2 min (28 atoms, 36 k-points, 15 steps) on 16 vCPUs, summing to 5.5 min.", "B3LYP single point (28 atoms, 32 k-points, spin-polarised): 92 s on 16 vCPUs (AMD EPYC).", "B3LYP single point (28 atoms, 32 k-points, spin-polarised): 1.9 min on 32 vCPUs (Intel Xeon).", "PBEsol+U single point, 4 runs (28 atoms, 15 k-points, spin-polarised): 12 to 29 s each on 4 vCPUs, summing to 76 s.", "PBEsol+U search for the lowest filling of the orbitals, 2 runs (28 atoms, 15 k-points, spin-polarised, light settings): 2.4 to 2.5 min each on 4 vCPUs (AMD EPYC).", "B3LYP single point (28 atoms, 32 k-points, spin-polarised): 9.0 min on 16 vCPUs (AMD EPYC).", "B3LYP single point (28 atoms, 32 k-points, spin-polarised): 4.3 min on 32 vCPUs (Intel Xeon).", "B3LYP relaxation (28 atoms, 32 k-points, spin-polarised, 8 steps): 6.1 min on 16 vCPUs (AMD EPYC).", "B3LYP relaxation (28 atoms, 32 k-points, spin-polarised, 7 steps): 3.0 min on 32 vCPUs (AMD EPYC).", "r²SCAN single point with band energies, 3 runs (28 atoms, 147 k-points, spin-polarised): from 35 s (bands at 33 k-points) to 65 s (bands at 88 k-points) on 16 vCPUs (AMD EPYC), summing to 2.2 min.", "B3LYP single point with band energies (28 atoms, 24 k-points, bands at 3 k-points, spin-polarised): 1.9 min on 16 vCPUs (AMD EPYC).", "Together these used 16 vCPU-hours."]}}